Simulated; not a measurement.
{"fragment": "Rh(hfac)(CO)2", "formula": "RhC7HO4F6", "covered_by": "CO*, 10 in the cell, or 5.6 a nm²", "abbreviations": {"hfac": "hexafluoroacetylacetonate, C5HO2F6"}, "face": "Rh(211)", "about": "Part of a network of reactions for the thermal atomic layer deposition of Rh on itself. The slab was cut from the crystal at rev-vdW-DF2's lattice (a = 3.811 Å), and is 8.4 Å thick, with its lowest 50% of atoms held. It has (111) terraces three atoms wide, between (100) steps. In rev-vdW-DF2's tests of this slab with Cl, CO and an adatom, a finer k-mesh than the energies' moved an energy of adsorption by up to 0.02 eV (1.3%), a wider cell (where the site was the same) by 0.006 eV (0.4%), and more held layers by 0.03 eV (1.7%), where the percentages are of those energies' mean size. The clean slab has no moment in rev-vdW-DF2, but r²SCAN+rVV10 has a magnetic state that is 2 meV an atom lower, which isn't used.", "method": "Plane-wave PAW DFT in our DFT code. rev-vdW-DF2 made the structures and vibrations, from starts that learned potentials proposed, and r²SCAN+rVV10, optB88-vdW and RPBE are single points on those structures. optB88-vdW is close kin to rev-vdW-DF2, so their agreement shows little. RPBE has no dispersion, so it binds large fragments too weakly, to the slab and to each other. A star marks what is adsorbed. Energies are electronic, with no zero-point energy unless they say so. PET-MAD ran with D3 dispersion. The slab is Rh120, with its lowest 60 atoms held, in a cell of 1.78 nm² by 25 Å, with a dipole correction. Its k-mesh is 2×2 shifted for structures and 2×2 shifted for energies, which are extrapolated from a Gaussian smearing of 0.2 eV. Each energy had a search for lower electronic states. rev-vdW-DF2's also tested for a magnet, and the other methods have spin only where it found one. In a bond or a structure the slab's atoms are marked (s) and the layer's (l), and z is from the slab's highest atom under the layer alone. Atoms count as bonded within 1.22 times the sum of their covalent radii plus 0.1 Å, and hollows of different stacking aren't told apart. Wavenumbers are with the slab held still, so by the reduced mass the stretch of a bond to one of its atoms is too low, by up to about half where that atom is much the lighter. The layer is held still too, so the stretch of a heavy atom's bond to one of its light atoms can be several times too low. The layer's copies are spectators, and whatever the equation names is added to them. Every structure has that same count, which stay whole on the slab but are arranged anew, and its energy is taken against the layer alone, as its own search arranged it, which needn't be the lowest way. What is added can squeeze the spectators into the rest of a small cell, which can cost more than on a wide face at this coverage. Only a metal atom that is added, bare or in a complex, may bond to spectators, and not if one of its ligands is their like. Any other bond to one counts as another species, and so as another step. Whether such a layer would form, or last at a process's temperature, isn't tested here.", "the_layer_alone_in_rev-vdW-DF2": {"copies_by_their_bonds": {"C to 2 Rh": 10}}, "known_errors": ["Against 9 binding energies of H, O and small molecules on Ru, Rh and Ir, derived from measurements, the mean absolute error was 0.33 eV (29% of the mean size) in rev-vdW-DF2, 0.49 (43%) in r²SCAN+rVV10, 0.33 (29%) in optB88-vdW and 0.29 (25%) in RPBE. In rev-vdW-DF2, all of them were too strong. RPBE's error is mostly that of NH₃ and two alkanes, which it binds too weakly or not at all. In rev-vdW-DF2, 7 differences between them of over 0.2 eV (0.61 on average) were 25% off, and 100% had the right sign. So rev-vdW-DF2 missed our pass mark (0.2 eV and 25%, with differences under 50% off and 85% right in sign). Trends between faces are barely tested. No measured case had a halogen, a precursor or a large ligand, or was on Mo or a compound.", "In all 26 whole reactions that were checked against tabulated enthalpies (of metal halides, carbonyls and RuO₄), all four methods put the way from the gaseous precursor to the film too far uphill, by a mean 1.6 to 1.9 eV a molecule (47% to 57% of the mean size). Their spread doesn't show this error, and how it's shared among the steps is unknown.", "That check is of clean faces. Among spectators only two values were checked, water's binding among O on Ru and CO's barrier to burning among O on Rh (with 0.44 of a layer, against the measured 0.5), and the mean absolute error was 0.18 eV (20% of the mean size) in rev-vdW-DF2, 0.33 (37%) in r²SCAN+rVV10, 0.18 (21%) in optB88-vdW and 0.27 (30%) in RPBE. These are too few for a pass.", "A lower arrangement may exist. A fragment that is no step's reactant has seldom had such a start.", "Of 161 random states and tops on covered faces, a search twice as long from another seed found one lower by over 0.1 eV for 29 (18%), by 1.12 eV at most, and only a higher one for 25. It found one for 1 of the 2 that had none.", "In 14 random cases with no spin in the narrower cells, VASP's r²SCAN+rVV10 gave the saddles' heights over their two ends within 0.008 eV of this program's on average (1.0% of their mean size), and 0.04 eV at worst."], "search": "The learned potential PET-MAD relaxed 56 starts, and then 32 changes to the lowest. The starts brought the free molecule down onto the layer or into a hole in it, or took its poses from the clean face, so a lower form may lie behind a barrier. Another learned potential relaxed the lowest again. DFT relaxed 5 of the proposed structures. The given state is from one that was taken from the path of a step.", "reaction": "Rh(hfac)(CO)2(g) → Rh(hfac)(CO)2*", "its_energy_eV": {"covered": {"rev-vdW-DF2": -2.48, "r²SCAN+rVV10": -3.32, "optB88-vdW": -2.55, "RPBE": 1.4, "range": "4.72 eV, 194% of their mean size (0.84 eV without RPBE)", "signs": "differ, but only by RPBE's"}, "clean": {"rev-vdW-DF2": -4.04, "r²SCAN+rVV10": -4.8, "optB88-vdW": -4.08, "RPBE": -1.51}}, "rise_from_the_clean_face_eV": {"rev-vdW-DF2": 1.56, "r²SCAN+rVV10": 1.48, "optB88-vdW": 1.52, "RPBE": 2.91, "range": "1.43 eV, 77% of their mean size (0.08 eV without RPBE)", "signs": "agree"}, "entrance": "PET-MAD pressed the molecule through the layer onto the slab and lifted it off in several ways, and DFT relaxed only the highest point of the lowest one or two, with the height of its centre held and springs that keep its bonds from stretching far, which can raise it. A point whose layer then moved by over 0.8 Å is passed over, so the easiest way in may be lower. It lay 4.9 Å from the slab, and at -0.18 eV against the free molecule in rev-vdW-DF2. So no clear barrier over the gas was seen, but the potential may hide one further in. The layer moved by up to 0.3 Å in that relaxation, so a point further in may lie higher.", "in_rev-vdW-DF2": {"bonded": "Rh to 4 Rh; C to 1 Rh (×4)", "bonded_on_the_clean_face": "Rh to 5 Rh; C to 1 Rh (×4); O to 1 Rh", "bonds_to_the_slab_Å": {"Rh1–Rh(s)": [2.64, 2.79, 2.82, 2.89], "C2–Rh(s)": [1.97], "C4–Rh(s)": [1.91], "C8–Rh(s)": [2.17], "C10–Rh(s)": [2.15]}, "own_bonds_Å": {"Rh1–C2": 2.03, "C2–O3": 1.17, "Rh1–C4": 2.1, "C4–O5": 1.17, "Rh1–O6": 2.2, "O6–C7": 1.27, "C7–C8": 1.44, "C8–C10": 1.49, "Rh1–O11": 2.01, "C10–O11": 1.33, "C10–C12": 1.54, "C12–F13": 1.35, "C12–F14": 1.34, "C12–F15": 1.36, "C7–C16": 1.54, "C16–F17": 1.35, "C16–F18": 1.35, "C16–F19": 1.36}, "bader_charge_e": -0.56, "bader_charges_e": {"Rh1": 0.61, "C2": 0.89, "O3": -1.03, "C4": 0.85, "O5": -1.04, "O6": -1.06, "C7": 0.8, "C8": -0.12, "C10": 0.59, "O11": -0.94, "C12": 1.77, "F13": -0.61, "F14": -0.63, "F15": -0.64, "C16": 1.78, "F17": -0.63, "F18": -0.6, "F19": -0.64}, "work_function_eV": {"the_layer_alone": 6.59, "with_it": 6.59}, "wavenumbers_cm-1": "45 47 56 60 62 69 79 85 100 114 118 135 140 164 204 215 220 238 245 266 293 336 337 370 385 391 402 407 436 453 462 472 499 514 553 569 613 653 660 716 769 796 877 989 1041 1060 1091 1118 1120 1164 1201 1226 1362 1413 1842 1878 2991", "to_the_nearest_spectators_Å": ["O3–O(l) 2.77", "F14–O(l) 2.79", "C2–C(l) 2.81"], "structure_Å": "Rh1 0.00 0.00 1.05; C2 -1.04 1.67 1.55; O3 -0.92 2.34 2.50; C4 1.81 1.06 1.20; O5 2.06 1.40 2.30; O6 1.15 -1.84 1.39; C7 0.55 -2.90 1.78; C8 -0.87 -3.11 1.87; H9 -1.18 -3.99 2.45; C10 -1.73 -1.89 2.01; O11 -1.17 -0.77 2.48; C12 -3.08 -2.14 2.70; F13 -2.87 -2.54 3.98; F14 -3.84 -1.04 2.72; F15 -3.78 -3.14 2.09; C16 1.46 -3.96 2.45; F17 0.90 -5.18 2.46; F18 1.68 -3.58 3.72; F19 2.67 -4.06 1.84; Rh(s) 0.33 -0.92 -1.59; Rh(s) 2.16 0.87 -0.66; Rh(s) -1.90 -1.44 -0.08; Rh(s) -2.24 1.31 0.04; Rh(s) -1.20 -3.98 -0.09; O(l) 0.11 4.68 1.44; O(l) -5.92 0.27 1.41; C(l) -3.70 2.47 1.13"}, "notes": ["Rh(hfac)(CO)2* is bound differently on the clean face (Rh to 5 Rh; C to 1 Rh (×4); O to 1 Rh), so the two faces' values are of unlike states."], "run_times": ["a search for a fragment's layers with the learned potential PET-MAD (192 atoms): 8,826 s on 16 vCPUs (AMD EPYC).", "anneals by molecular dynamics, and relaxations with a learned potential, and not DFT (140 atoms): 63 s on one shared H100.", "relaxations with a learned potential, and not DFT, 2 runs (140 to 159 atoms): 2 s each on one shared H100.", "rev-vdW-DF2 relaxation of a slab in our DFT code, 9 runs (140 to 159 atoms): 420 to 2,329 s each on 16 vCPUs (AMD EPYC, Intel Xeon).", "rev-vdW-DF2 single point on a slab in our DFT code, with a search for lower electronic states, 6 runs (140 to 159 atoms): 108 to 1,874 s each on 16 vCPUs (AMD EPYC, Intel Xeon).", "a search for a fragment's poses with the learned potential PET-MAD (139 atoms): 3,197 s on 16 vCPUs (Intel Xeon).", "a search for a fragment's poses among spectators with the learned potential PET-MAD (159 atoms): 1,804 s on 16 vCPUs (AMD EPYC).", "r²SCAN+rVV10 single point on a slab in our DFT code, with a search for lower electronic states, 4 runs (140 to 159 atoms): 280 to 394 s each on 16 vCPUs (AMD EPYC).", "optB88-vdW single point on a slab in our DFT code, with a search for lower electronic states, 4 runs (140 to 159 atoms): 90 to 295 s each on 16 vCPUs (AMD EPYC, Intel Xeon).", "RPBE single point on a slab in our DFT code, with a search for lower electronic states, 4 runs (140 to 159 atoms): 100 to 253 s each on 16 vCPUs (AMD EPYC, Intel Xeon).", "rev-vdW-DF2 force constants of an adsorbate by finite differences in our DFT code, 4 runs (159 atoms): 1,187 to 6,311 s each on 16 vCPUs (AMD EPYC, Intel Xeon).", "rev-vdW-DF2 relaxation with a molecule's height held in our DFT code, with the learned potential PET-MAD choosing the steps, 2 runs (159 atoms): 812 to 1,510 s each on 16 vCPUs (AMD EPYC, Intel Xeon)."]}